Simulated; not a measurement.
{"formula": "LiCaAlF6", "space_group": "P-31c", "property": "the elastic constants, and the bulk, shear and Young's moduli", "method": {"name": "small strains, starting from the crystal as relaxed in vdW-DF-cx", "program": "VASP 6.6.1", "run_in": "vdW-DF-cx", "as_run": ["VASP strained the relaxed crystal, in vdW-DF-cx."], "in_general": "The cell is strained slightly along each independent direction, its atoms are relaxed, and the elastic constants are read from the stresses, in the ground state's own method and magnetic order. The moduli are Hill's means for a dense polycrystal at 0 K. They say how a perfect crystal gives at first, and nothing of when it yields or breaks. Our DFT code, VASP or ABINIT gives the forces and stresses, and our own scripts fit the constants to them. Outside our DFT code they also relax the atoms, and they correct VASP's stress for its cutoff."}, "notes": ["VASP strained the relaxed crystal, in vdW-DF-cx."], "structure": {"cell": {"a": 5.039, "c": 9.652}, "sites": [["Li", "2c", "1/3", "2/3", 0.25], ["Ca", "2b", 0, 0, 0], ["Al", "2d", "2/3", "1/3", 0.25], ["F", "12i", 0.0296, 0.3751, 0.6425]], "relaxed_in": "vdW-DF-cx", "starting_structure": "a measured one from the Crystallography Open Database"}, "values": {"bulk_modulus_in_GPa": 68, "shear_modulus_in_GPa": 38, "Young's_modulus_in_GPa": 95}, "notes_on_the_results": {"notes": ["Elastic constants in GPa (atoms relaxed under strains of about 1%, x along a and y in the plane of a and b): C₁₁ = 116, C₁₂ = 39.6, C₁₃ = 49.0, C₃₃ = 103, C₄₄ = 49.8, C₁₅ = 17.3.", "A polycrystal, by Hill's mean: bulk modulus 67.8 GPa, shear modulus 37.5 GPa, Young's modulus 95.0 GPa, Poisson's ratio 0.27."]}, "run_times": {"this_calculation": ["The learned potential PET-OMat, finite-difference Hessian to precondition DFT's relaxation, 5 runs (18 atoms): 11 to 12 s each on 4 vCPUs (AMD EPYC), summing to 58 s.", "VASP, vdW-DF-cx relaxation in a fixed cell for the elastic constants, 5 runs (18 atoms, 108 k-points): from 64 s (2 steps) to 4.6 min (3 steps) on 32 vCPUs, summing to 16 min.", "Together these used 8.7 vCPU-hours."]}}